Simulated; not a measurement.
{"formula": "CsYTe3O8", "space_group": "R-3", "property": "relaxed structure and ground state", "method": {"name": "RPBE", "program": "dft", "in_general": "The crystal is relaxed with density functional theory in a plane-wave PAW code, using RPBE, a GGA functional, with spin. DFT starts from a learned potential's guess (PET-MAD or PET-OMat) where that lies near the starting structure, and from the starting structure too where the guess goes far. A few collinear magnetic orders are tried wherever a moment survives, and the relaxation keeps the starting symmetry unless such an order lowers it. All this is at 0 K, for perfectly ordered crystals, without zero-point energy, spin–orbit coupling, a Hubbard U or long-range dispersion forces."}, "values": {"volume_Å3_per_atom": 19.3, "density_g_per_cm3": 4.85, "formation_energy_eV_per_atom": -1.536, "band_gap_eV": 3.45, "least_direct_gap_eV": 3.51, "magnetic_order": "none"}, "structure": {"cell": {"a": 7.573, "c": 30.302}, "sites": [["Cs", "6c", 0, 0, 0.1428], ["Y", "3a", 0, 0, 0], ["Y", "3b", 0, 0, 0.5], ["Te", "18f", -0.0008, 0.4807, 0.9373], ["O", "6c", 0, 0, 0.2593], ["O", "6c", 0, 0, 0.3847], ["O", "18f", 0.0092, 0.2445, 0.9531], ["O", "18f", 0.0472, 0.5639, 0.1239]], "relaxed_in": "RPBE", "starting_structure": "a measured one from the Crystallography Open Database", "before_relaxation": {"space_group": "R-3", "cell": {"a": 7.377, "c": 28.933}, "sites": [["Cs", "6c", 0, 0, 0.1426], ["Y", "3a", 0, 0, 0], ["Y", "3b", 0, 0, 0.5], ["Te", "18f", 0.0017, 0.4951, 0.94], ["O", "6c", 0, 0, 0.2593], ["O", "6c", 0, 0, 0.3819], ["O", "18f", 0.0063, 0.2477, 0.9513], ["O", "18f", 0.0424, 0.5274, 0.1228]]}}, "measured": ["Measured at 298 K: a = 7.377 Å and c = 28.933 Å (Kim et al., Inorganic Chemistry, 2014; COD 4341956). The relaxed volume is 10.4% larger. In the measured cell, the relaxed fractional coordinates put every atom within 0.26 Å of its measured place."], "notes_on_the_results": {"notes": ["Relaxed CsYTe₃O₈: space group R-3, 26 atoms in the primitive cell, 19.30 Å³ per atom, 4.85 g/cm³", "Neighbours: Cs has 10 O at 3.22 to 3.54 Å [3 more O at 4.14 Å]. Y1 and Y2 have 6 O at 2.30 to 2.31 Å [YO₆ octahedron, angles 86 to 94°]. Te has 4 O (2 at 1.89, 1 at 2.21 and 1 at 2.22 Å, the nearest two 100° apart). O1 has 3 Te at 2.22 Å and 1 Cs at 3.53 Å. O2 has 3 Te at 2.21 Å. O3 has 1 Te at 1.89 Å, 1 Y at 2.31 Å and 1 Cs at 3.43 Å. O4 has 1 Te at 1.89 Å, 1 Y at 2.30 Å and 2 Cs at 3.22 and 3.54 Å.", "Formation energy: −1.536 eV per atom, from bcc Cs (space group Im-3m), hcp Y (space group P6_3/mmc), trigonal Te (space group P3_121) and O₂ molecules.", "Magnetism: no moments survive from a start with parallel spins.", "Band gap (RPBE): 3.45 eV, indirect, from a point near k = (0.02, 0.29, 0.38) to Γ. At their nearest, the two edges' k-points lie 0.30 Å⁻¹ apart. The least direct gap is 3.51 eV, at Γ. Here k is in the reciprocal axes of the conventional cell."]}, "run_times": {"this_calculation": ["RPBE single point, 2 runs (26 atoms): 11 s (25 k-points, spin-polarised) and 12 s (81 k-points) on 4 vCPUs (AMD EPYC).", "RPBE relaxation (26 atoms, 25 k-points, 9 steps): 7 s on 16 vCPUs (AMD EPYC).", "RPBE single point with band energies (26 atoms, 25 k-points, bands at 33 k-points): 7 s on 16 vCPUs (AMD EPYC).", "RPBE single point with band energies, 2 runs (26 atoms, 25 k-points): 8 s (bands at 15 k-points) and 10 s (bands at 18 k-points) on 4 vCPUs (AMD EPYC).", "Together these used 6.5 vCPU-minutes."]}}